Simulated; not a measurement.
{"formula": "Ni(VO)2(PO4)2·4H2O", "space_group": "I4/m", "property": "vacancy", "of": {"defect": "Ni vacancy", "charge": 0}, "method": {"name": "r²SCAN+U (U = 2.4 eV on Ni and 1 eV on V) supercell, relaxed in a fixed cell", "program": "dft", "known_error": ""}, "notes": ["It is in a ferromagnetic supercell of 135 atoms that repeats every 11.9 Å.", "With a U, the energy of elemental Ni has a shift that is fitted to measured formation enthalpies.", "In the compound the chemical potential of Ni is at most its element's, and wherever it is lower, the vacancy costs less by as much.", "Only the neutral defect was calculated, though in a crystal with a gap a charged one may cost less.", "The remaining notes are on the crystal's structure and ground state.", "In our tests on oxides, the gap in r²SCAN with a U missed measured ones by 0.5 eV on average, and was about as often too wide as too narrow.", "r²SCAN+U can choose the wrong magnetic order, or give one to a crystal that really has none."], "caution": "The crystal's structure or ground state is in some doubt; see the notes after the results.", "values": {"formation_energy_with_its_atom_put_in_its_element_eV": 4.02, "element_as": "Ni's fitted energy", "change_of_net_moment_muB": -4.0}, "structure": {"cell": {"a": 6.242, "c": 13.286}, "sites": [["Ni", "2a", 0, 0, 0], ["V", "4e", 0, 0, 0.2758], ["H", "16i", 0.1505, 0.3177, 0.4405], ["P", "4d", 0, 0.5, 0.25], ["O", "4e", 0, 0, 0.1551], ["O", "8h", 0.2005, 0.7407, 0], ["O", "16i", 0.0257, 0.3026, 0.3184]], "relaxed_in": "r²SCAN+U (U = 2.4 eV on Ni and 1 eV on V)", "starting_structure": "a calculated one from the Materials Project"}, "ground_state": {"method": "r²SCAN+U", "program": "dft", "energy_above_hull_meV_per_atom": 0, "magnetic_order": "ferromagnetic", "kind_of_order_is_decided_in_this_method": false}, "notes_on_the_results": {"notes": ["Relaxing moves the nearest atoms: 6 O by 0.13 to 1.90 Å outwards. The distances that shorten by 0.4 Å or more, to under 3.6 Å, are 1 O–V from 3.82 to 2.45 Å, 1 H–V from 4.36 to 2.84 Å, 1 O–V from 3.82 to 3.35 Å, 1 H–O from 2.96 to 1.71 Å, 2 O–O from 3.39 to 2.67 Å, 1 O–O from 3.18 to 2.65 Å and 34 more, which may include new bonds. Further out, 2 H move by 1.0 to 2.0 Å.", "The crystal's gap in r²SCAN+U is 2.19 eV, and the vacancy leaves 4.0 empty states in it, about 0.7 eV above the valence band, and 8.0 empty states in it, about 1.8 eV above the valence band.", "If Ni's charge in the crystal is +2, as was assumed, its vacancy leaves two holes. A U can hold them on single atoms, so relaxations were started with them on chosen atoms, and with none chosen. In the lowest, they go mainly to 2 V at 3.7 Å from the empty site. The moment within those atoms' spheres is 0.0 μB, against 0.7 in the crystal. Every start ended in that state. No start put a lone hole on a single anion. Other placements may be lower.", "A learned potential (PET-OMat) gave DFT its first guess. It also pushed the atoms around this vacancy to look for other minima, and the lowest that it reached in that way led DFT to the form that counts. Such a search can miss a still lower one. Two further starting structures for DFT had a new bond between two of the vacancy's anions. Those gave no clearly lower form. Also relaxed: the same site from a starting structure with bonded anions, 0.06 eV higher (its largest move is H's 1.06 Å); the same site from its first guess, 0.09 eV higher (its largest move is O's 0.58 Å).", "The remaining notes are on the crystal's structure and ground state.", "The magnetic order is undecided, since the lowest states are too close to rank with confidence.", "The gap depends on the order: in r²SCAN+U and on the same k-points, another state, with opposed spins and no net moment, has a gap that is 0.20 eV wider."]}, "run_times": {"this_property": ["The learned potential PET-OMat, relaxations of a supercell with a vacancy (134 atoms, 1 defect position): 6.1 min on 16 vCPUs (AMD EPYC).", "r²SCAN+U single point, 8 runs (spin-polarised): from 11 s (27 atoms, 80 k-points) to 6.5 min (134 atoms, 16 k-points) on 16 vCPUs (Intel Xeon), summing to 16 min.", "r²SCAN+U single point (27 atoms, 20 k-points, spin-polarised): 6 s on 4 vCPUs (AMD EPYC).", "r²SCAN+U relaxation in a fixed cell, 13 runs (4 k-points, spin-polarised): from 71 s (134 atoms, 12 steps) to 6.4 min (134 atoms, 22 steps) on 16 vCPUs, summing to 47 min.", "Together these used 18 vCPU-hours.", "Its runs, timed or not, include those on the perfect crystal, but not any shared ones behind its element's energy."]}}